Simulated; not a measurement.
{"formula": "MnCo2Zn", "space_group": "P4/mmm", "property": "magnetocrystalline anisotropy and orbital moments", "method": {"name": "r²SCAN with spin–orbit coupling, in the projected form, by second variation, summed by tetrahedra", "program": "dft", "known_error": "On 20 ferromagnetic metals in our tests, given their measured structures and orders, it had the measured easy direction for 16 and the anisotropy constant within a factor of two for 10, but another order can reverse its sign. r²SCAN has no unique form for spins that can tilt. On 60 random magnets with small cells, in the DFT code but with smearing, older PAW data and coarser k-meshes, the spin–orbit part in its multicollinear form, which we trust less, differed from the projected form's by a median of 21%, and had the other sign for 6. In the projected form, second variation came within 10% of self-consistent runs for 56 of the 58 of those that had both."}, "notes": ["These values belong to the calculated collinear order, which may well not be the real one, and another order would have others.", "The anisotropy is for 0 K, and includes the dipolar energy. We haven't tested the orbital moments against measurements.", "The remaining notes are on the crystal's structure and ground state.", "r²SCAN puts the magnetic metals Cr, Fe and Co too low in energy beside many of their compounds, so one that has been made can seem unstable, most of all where that element is among its competing phases.", "r²SCAN can give a metal moments that are too large, or that the real one lacks, and can choose the wrong order."], "caution": "The crystal's structure or ground state is in some doubt; see the notes after the results.", "values": {"anisotropy_constant_MJ_per_m3": -0.52, "anisotropy_energy_meV_per_magnetic_atom": -0.05, "easy_plane_at_right_angles_to": "c", "direction_is_clear_of_the_k_point_error": true, "orbital_moments_μB": {"spins along c": {"Mn": 0.017, "Co": 0.034}, "spins along a": {"Mn": 0.011, "Co": 0.045}}}, "structure": {"cell": {"a": 2.87, "c": 5.624}, "sites": [["Mn", "1a", 0, 0, 0], ["Co", "2h", 0.5, 0.5, 0.2436], ["Zn", "1b", 0, 0, 0.5]], "relaxed_in": "r²SCAN", "starting_structure": "a calculated one from the Alexandria database"}, "ground_state": {"method": "r²SCAN", "program": "dft", "energy_above_hull_meV_per_atom": 138, "magnetic_order": "antiferromagnetic"}, "notes_on_the_results": {"notes": ["In the calculated order, spins are parallel out to 2.74 Å, and opposed in 1/5 of the Co–Co pairs at 2.87 Å and in none at 3.97 Å. The real crystal's pattern can be another.", "Spin–orbit coupling is added to the collinear state by second variation. In r²SCAN the spin moments within atomic spheres are Mn ±2.93, Co ±1.16 μB. The magnetic atoms are taken to be those of Mn and Co.", "The spins lie in the plane at right angles to c. Along c they cost 0.050 meV per magnetic atom more, so K = −0.52 MJ/m³, to within about 0.04 from the k-points and how they are summed.", "In meV per magnetic atom, the energy along a less that along c is made of +0.030 from spin–orbit coupling in second variation with smearing, +0.007 from removing the smearing and −0.086 from the dipolar fields between the atoms (without a sample's shape). Half the change in each element's spin–orbit energy is Mn −0.031, Co +0.063, Zn −0.004. That splits what two elements cause together equally between them, and would add up to the first part if second order were exact.", "Orbital moments are means over a site's atoms, projected on orthogonalised (Löwdin) atomic orbitals, in second variation, and positive where parallel to the atom's spin.", "The dipolar part is summed over the spin density of the run without spin–orbit coupling. It leaves out each atom's field on itself, taking an atom to be all the points that lie nearest to it.", "In its projected form, r²SCAN sees the spin density only along the direction that is being tested, so a tilt of the spins away from that direction has no exchange field.", "The finest k-mesh has 3,200 points. The directions' energies are summed on it by tetrahedra, which have no smearing but converge more slowly with the k-mesh. The density, the spin and orbital moments and the elements' shares have a Gaussian smearing of 0.1 eV. The PAW data and the cutoff, of 561 eV, are the defaults of the DFT code.", "The remaining notes are on the crystal's structure and ground state.", "The crystal's relaxation moved far from the starting structure."]}, "run_times": {"this_property": ["r²SCAN single point (8 atoms, 400 k-points, spin-polarised): 10 s on 4 vCPUs (Intel Xeon).", "NumPy and SciPy, dipolar sum over the spin density: 2 s on 4 vCPUs (Intel Xeon).", "r²SCAN single point with force-theorem magnetic anisotropy, continued from the converged state (8 atoms, 400 k-points, 3,200-point k-mesh for the non-self-consistent bands, spin-polarised): 2.4 min on 4 vCPUs (Intel Xeon).", "Together these used 10 vCPU-minutes."]}}